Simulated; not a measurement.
{"formula": "Cu3VTe4", "space_group": "P-43m", "property": "point defect", "of": {"defect": "F on Te's site"}, "method": {"name": "r²SCAN+rVV10 supercell at one k-point, searched from several starting structures in PBEsol, corrected for its size, and set against HSE06's band edges", "program": "VASP 6.6.1, with our DFT code for the band edges and the permittivity, and pydefect 0.10.1 for the correction", "known_error": "Twenty donors' levels were 0.15 eV from measured ones on average, but the seven deeper than 0.1 eV were 0.4 off and the worst 1.4; formation energies were 0.5 eV off for Schottky and Frenkel pairs, nearly all in halides, and a like calculation of neutral oxygen vacancies was 0.8 eV off."}, "notes": ["Charges from +1 to −1 were calculated, in a supercell of 48 atoms whose images lie 10.1 Å apart. There, at one mean-value k-point, away from Γ, VASP relaxed twelve defect structures with PBEsol, and then, with r²SCAN+rVV10, the best at each charge that the defect held. A relaxation stops, often at its first step in the second functional, once it is predicted to gain under 4 meV more in the first or 8 meV in the second, and that gain is counted. One that runs out of steps may have up to 50 meV left. The size correction (after Kumagai and Oba) uses a static permittivity of 11.4.", "F₂ is taken as no richer than at 1000 K and 1 bar, and all else is at 0 K.", "Each charge's spin was chosen at a k-point that splits degenerate levels, and in PBEsol unless another came close there, so a higher one may be the true one. Only the nearest neighbours are listed, so longer bonds may be left out.", "The remaining notes are on the crystal's structure and ground state.", "r²SCAN+rVV10 puts Cu's and Ag's filled d levels too high, so such a compound's gap is typically 0.6 to 1.1 eV too narrow, and can close."], "caution": "Some of these results are doubtful; see the notes after them.", "structure": {"cell": {"a": 5.846}, "sites": [["Cu", "3c", 0, 0.5, 0.5], ["V", "1b", 0.5, 0.5, 0.5], ["Te", "4e", 0.2467, 0.2467, 0.2467]], "relaxed_in": "r²SCAN+rVV10", "starting_structure": "a calculated one from the Materials Project"}, "values": {"host_band_gap_eV": 1.1, "stable_charges": [1, 0, -1], "transition_levels": [{"charges": "+1/0", "above_valence_band_eV": 0.36, "below_conduction_band_eV": 0.74}, {"charges": "0/-1", "above_valence_band_eV": 0.74, "below_conduction_band_eV": 0.36}], "formation_energy_with_fermi_level_at_valence_band_top_eV": {"+1": 1.89, "0": 2.25, "-1": 2.99}, "formation_energy_with_fermi_level_in_mid_gap_eV": 2.25, "growth_for_these_energies": {"favours_the_defect": "most", "chemical_potentials_from_elements_at_0_K_eV": {"F": -3.93, "Te": -0.19}, "in_equilibrium_with": ["elemental Cu", "solid Cu₇Te₄ from OQMD", "solid VF₃ from the Materials Project"]}, "unpaired_electrons": {"+1": 0, "0": 1, "-1": 2}, "capture_of_a_carrier": {"charge_before": 1, "captures": "electron", "zero_phonon_line_eV": 0.74, "relaxation_energy_eV": 0.06, "mean_phonon_energy_meV": null, "huang_rhys_factor": null, "classical_barrier_to_nonradiative_capture_eV": null, "emission_peak_if_radiative_eV": 0.67, "emission_width_at_300_K_eV": 0.13}}, "ground_state": {"method": "r²SCAN+rVV10", "program": "our DFT code", "energy_above_hull_meV_per_atom": 0, "magnetic_order": "none"}, "notes_on_the_results": {"notes": ["Aligned by the mean electrostatic potential, HSE06's valence-band top lies 0.32 eV below r²SCAN+rVV10's, and its conduction-band bottom 0.05 eV above r²SCAN+rVV10's, whose gap is 0.72 eV with the supercell's settings. These values leave out spin–orbit coupling, which narrows the ground state's gap by 0.09 eV. Unless it is said below, a deep level stays put while those edges move, so its depth changes by that edge's shift.", "At a charge of +1, it has 1 V at 1.79 Å and 1 Cu at 2.73 Å, where Te had 3 Cu at 2.54 Å and 1 V at 2.56 Å (of which 2 Cu are now 2.76 Å away), and lies 0.8 Å off the site. At a charge of 0, with one unpaired electron and 69% of the atoms' spin on one V, it has 1 V at 1.81 Å, where Te had 3 Cu at 2.54 Å and 1 V at 2.56 Å (of which 3 Cu are now 2.80 to 2.86 Å away), and lies 0.8 Å off the site. At a charge of −1, with two unpaired electrons and 68% of the atoms' spin on one V, it has 1 V at 1.82 Å, where Te had 3 Cu at 2.54 Å and 1 V at 2.56 Å (of which 3 Cu are now 2.78 to 2.95 Å away), and lies 0.7 Å off the site.", "At a charge of +1 the defect can capture an electron from the conduction-band bottom, which frees 0.74 eV. The atoms then move, by 2.0 amu^½ Å in mass-weighted distance, and give 0.06 eV to phonons, so the emission peaks at 0.67 eV. They relax too little within the cell for the phonons' energy to be told from noise, but by a classical estimate the band is 0.13 eV wide at half its height at 300 K. As it came, that energy is 40 meV, for a Huang–Rhys factor of 1.6, which is only for information. The two states' parabolas cross 1.8 eV up, which is the classical barrier to capture without light. Any error in HSE06's gap passes into these energies. With so little relaxation the barrier can't be told from noise either. In our tests in GaN, this method's emission peaks were 0.15 to 0.9 eV too low."]}, "run_times": {"this_property": ["Our DFT code, r²SCAN single point, 2 runs (8 atoms): 5 s (54 k-points) and 9 s (256 k-points) on 4 vCPUs (Intel Xeon).", "Our DFT code, r²SCAN single point with band energies (8 atoms, 108 k-points, bands at 51 k-points): 8 s on 16 vCPUs (Intel Xeon).", "Our DFT code, r²SCAN single point with band energies, 2 runs (8 atoms): 7 s (108 k-points, bands at 44 k-points) and 7 s (5×5×5 k-mesh, bands at 4 k-points) on 4 vCPUs.", "Our DFT code, HSE06 single point with band energies (8 atoms, 5×5×5 k-mesh, bands at 4 k-points): 96 s on 16 vCPUs (AMD EPYC).", "Our DFT code, HSE06 single point (8 atoms, 5×5×5 k-mesh): 23 s on 16 vCPUs (AMD EPYC).", "Our DFT code, r²SCAN DFPT Γ-point phonons, permittivity and Born charges with their ground state (8 atoms, 108 k-points, further k-points of its own for the field's response): 1.8 min on 4 vCPUs (Intel Xeon 6975P-C).", "pydefect, finite-size charge corrections, 18 runs: 2 to 4 s each on 4 vCPUs, summing to 42 s.", "Its runs, timed or not, include those on the perfect crystal, and any on an element, but not those behind its hull of competing phases."]}}